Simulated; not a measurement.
{"formula": "Zr6Pt2P", "space_group": "P-62m", "property": "plasma frequency and Fermi velocity", "method": {"name": "r²SCAN", "program": "The DFT code and BoltzTraP2 26.3.1", "known_error": "In our tests on 28 metals, its plasma frequencies missed the measured ones by 13% in the median and were mostly too high, most of all in the magnets Fe and FeSn, at 1.7 and 2.6 times the measured."}, "notes": ["BoltzTraP2 interpolated the bands from 273 irreducible k-points. The sums over the Fermi surface are at 300 K, without spin–orbit coupling. The plasma frequency is Drude's, unscreened. All electrons are taken to have one mean free path λ, which isn't calculated. Correlations that make electrons heavier are left out."], "values": {"plasma_frequency_eV": 2.13, "rms_fermi_velocity_1e5_m_per_s": 2.14, "resistivity_times_mean_free_path_1e-16_ohm_m2": 26.3, "lowest_plasma_frequency_eV": 1.67, "highest_plasma_frequency_eV": 2.83, "resistivity_times_mean_free_path_along_best_axis_1e-16_ohm_m2": 16.3, "resistivity_times_mean_free_path_along_worst_axis_1e-16_ohm_m2": 38.1}, "structure": {"cell": {"a": 7.36, "c": 3.805}, "sites": [["Zr", "3f", 0.2581, 0, 0], ["Zr", "3g", 0.6023, 0, 0.5], ["Pt", "2c", "1/3", "2/3", 0], ["P", "1b", 0, 0, 0.5]], "relaxed_in": "r²SCAN", "starting_structure": "a calculated one from the Alexandria database"}, "ground_state": {"method": "r²SCAN", "program": "dft", "energy_above_hull_meV_per_atom": 74, "magnetic_order": "none"}, "notes_on_the_results": {"notes": ["The plasma frequency is 1.67 eV in the ab plane and 2.83 along c, with a root mean square of 2.13. On their own k-mesh, these sums have 0.75 states per eV and atom at the Fermi level.", "The resistivity times λ is 38.1 × 10⁻¹⁶ Ω m² in the ab plane and 16.3 along c, with a harmonic mean of 26.3."]}, "run_times": {"this_property": ["r²SCAN single point with band energies, 2 runs (9 atoms, 270 k-points): 20 s (bands at 56 k-points) and 30 s (bands at 108 k-points) on 4 vCPUs (AMD EPYC).", "r²SCAN single point with band energies, 3 runs (9 atoms, 270 k-points): from 12 s (bands at 273 k-points) to 24 s (bands at 320 k-points) on 16 vCPUs (AMD EPYC), summing to 58 s.", "BoltzTraP2, band interpolation and Boltzmann transport, 3 runs (9 atoms): from 3 s (7 bands, 56 irreducible k-points) to 6 s (8 bands, 273 irreducible k-points) on 4 vCPUs (AMD EPYC), summing to 12 s.", "Together these used 20 vCPU-minutes."]}}